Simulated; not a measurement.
{"formula": "Zn2AlCr3S8", "space_group": "R-3m", "property": "lattice thermal conductivity", "of": {"temperature_K": 600}, "method": {"name": "the phonons' Boltzmann equation with three-phonon, four-phonon and isotope scattering but none by spins, and wave-like tunnelling between branches, on forces from r²SCAN", "program": "The DFT code, phono3py 4.13 and FourPhonon 1.3, with our own scripts for the force constants", "known_error": "In our test of r²SCAN near 300 K on 44 crystals that are bonded in three dimensions, it lay typically 13% above single crystals' measured values and 50% above polycrystals', and one in ten was off by a factor of 2. None of those was a metal or a magnet, or held hydrogen."}, "notes": ["The crystal is taken as perfectly ordered, and any mixing of its elements on one kind of site, as in a solid solution, would usually lower the conductivity, and greatly if their masses differ widely.", "The conductivity is a mean over directions, for the perfect lattice as it is at 0 K, whether or not that survives to this temperature.", "The force constants were fitted to the forces in 46 randomly displaced supercells, with Born charges found by perturbation theory with PBEsol+U, on the crystal as relaxed in that, with a U of 2.8 eV on Cr.", "The forces are those of the antiferromagnetic state that was calculated, at 0 K. Heat that the spins carry is left out, and so is their scattering of phonons. That scattering would lower the lattice's part, above all where the spins are disordered. In our test at 300 K, MnF₂, MnO and MnTe, and NiO and Fe₂O₃ with a U, came out at 0.7 to 1.4 times their measured conductivities, but Cr₂O₃ at 3.4 times.", "The strongest bonds set the cubic forces' share, which says little of a loosely held atom.", "The carriers' medians are weighted by the heat that each mode carries, and that of the free path needn't be the product of the other two. These medians follow whichever modes still carry the heat, so more scattering can raise them.", "Branches are counted from the lowest at each wavevector.", "The phonons' mesh has 729 wavevectors, and a listed mode's share of the heat is that of all its equivalent wavevectors together. The modes nearest Γ also stand for the longer waves that the mesh misses, so their shares, and those of the lowest frequencies, depend on the mesh.", "Tunnelling between branches is in the conductivity, and is left out of the shares of the heat and of the medians.", "An element's sites are numbered in the order in which the structure lists them.", "The heat capacity and the diffusivity too are the vibrations' alone.", "Wavevectors q are in the reciprocal axes of the conventional cell.", "The remaining notes are on the crystal's structure and ground state.", "r²SCAN can choose the wrong magnetic order, or give one to a crystal that really has none."], "caution": "The crystal's structure or ground state is in some doubt; see the notes after the results.", "structure": {"cell": {"a": 7.076, "c": 17.315}, "sites": [["Zn", "6c", 0, 0, 0.3756], ["Al", "3a", 0, 0, 0], ["Cr", "9d", 0.5, 0, 0.5], ["S", "6c", 0, 0, 0.2407], ["S", "18h", 0.1538, 0.8462, 0.0863]], "relaxed_in": "r²SCAN", "starting_structure": "a guess, made by putting other elements into another crystal's structure, and relaxing or resizing it with learned potentials"}, "values": {"conductivity_W_per_m_K": 8.5, "conductivity_by_axis_W_per_m_K": {"a": 8.8, "b": 8.8, "c": 7.9}, "isotopically_pure_conductivity_W_per_m_K": 8.5, "conductivity_in_100_nm_grains_W_per_m_K": 4.6, "conductivity_by_axis_within_one_100_nm_grain_W_per_m_K": {"a": 4.8, "b": 4.8, "c": 4.3}, "frequency_below_which_heat_is_carried_in_100_nm_grains_cm-1": {"50%": 81, "90%": 186}, "percent_of_heat_by_the_lowest_three_branches_in_100_nm_grains": 73, "lattice_thermal_diffusivity_mm2_per_s": 3.8, "isochoric_heat_capacity_MJ_per_m3_K": 2.24, "heat_carriers": {"median_free_path_nm": 81, "median_speed_km_per_s": 3.4, "median_lifetime_ps": 21, "percent_of_heat_capacity_that_carries_half_the_heat": 0.53}, "frequency_below_which_heat_is_carried_cm-1": {"50%": 58, "90%": 157}, "percent_of_heat_by_frequency_cm-1": {"0 to 40": 24, "40 to 60": 29, "60 to 80": 17, "80 to 100": 11, "100 to 120": 5, "120 to 140": 1, "140 to 160": 4, "160 to 180": 3, "180 to 200": 1, "over 200": 4}, "percent_of_heat_by_branch": {"1": 24, "2": 36, "3": 24, "4": 1, "5": 1, "6": 0, "7 to 42": 13}, "modes_that_carry_the_most_heat": [{"branch": 2, "at": "q = (1/9, 0, 0)", "equivalent_wavevectors": 6, "frequency_cm-1": 22, "speed_km_per_s": 3.7, "lifetime_ps": 180, "percent_of_heat": 7.0}, {"branch": 3, "at": "q = (1/9, 0, 0)", "equivalent_wavevectors": 6, "frequency_cm-1": 40, "speed_km_per_s": 6.6, "lifetime_ps": 54, "percent_of_heat": 6.6}, {"branch": 1, "at": "q = (1/9, 0, 0)", "equivalent_wavevectors": 6, "frequency_cm-1": 20, "speed_km_per_s": 3.4, "lifetime_ps": 110, "percent_of_heat": 3.8}, {"branch": 2, "at": "q = (0, 1/9, 1/3)", "equivalent_wavevectors": 6, "frequency_cm-1": 34, "speed_km_per_s": 3.7, "lifetime_ps": 78, "percent_of_heat": 2.9}, {"branch": 2, "at": "q = (1/9, 0, 1/3)", "equivalent_wavevectors": 6, "frequency_cm-1": 34, "speed_km_per_s": 3.9, "lifetime_ps": 69, "percent_of_heat": 2.8}, {"branch": 1, "at": "q = (0, 1/9, 1/3)", "equivalent_wavevectors": 6, "frequency_cm-1": 34, "speed_km_per_s": 3.8, "lifetime_ps": 64, "percent_of_heat": 2.5}, {"branch": 3, "at": "q = (1/9, 0, 1/3)", "equivalent_wavevectors": 6, "frequency_cm-1": 58, "speed_km_per_s": 6.3, "lifetime_ps": 22, "percent_of_heat": 2.3}, {"branch": 3, "at": "q = (0, 0, 1/3)", "equivalent_wavevectors": 2, "frequency_cm-1": 43, "speed_km_per_s": 6.7, "lifetime_ps": 42, "percent_of_heat": 2.1}], "heat_capacity_weighted_anharmonic_linewidth_percent_of_frequency": 1.7, "cubic_forces_at_classical_thermal_displacements_percent_of_harmonic": 22, "four_phonon_percent_of_heat_carrying_phonons_scattering": 9, "tunnelling_percent_of_conductivity": 4}, "ground_state": {"method": "r²SCAN", "program": "dft", "energy_above_hull_meV_per_atom": 0, "magnetic_order": "antiferromagnetic"}, "notes_on_the_results": {"notes": ["The conductivity would be 9% higher without four-phonon scattering, and 1% lower in the relaxation-time approximation.", "Our own correction for the longest sound waves, which phono3py's mesh samples poorly, gives 15% of the conductivity.", "The grains' walls are taken to scatter every phonon. The conductivity in grains includes 0.34 W/(m K) of tunnelling, which was calculated again with the walls' scattering added to the modes' widths. The values by axis within one grain include tunnelling.", "Tunnelling isn't calculated again for the mean values without four-phonon scattering and with one isotope of each element, but is held at 0.34 W/(m K).", "By the fitted force constants, the lowest optical mode at Γ is 126 cm⁻¹, moving the atoms mostly perpendicular to c, with 51% of its kinetic energy on Zn, 24% on Cr and 24% on S (16% on S2); and the lowest mode of the waves that double the cell, at q = (0, 0, 3/2), is 76 cm⁻¹, moving the atoms mostly perpendicular to c, with 42% of its kinetic energy on S (29% on S2 and 13% on S1), 37% on Cr and 20% on Zn. A mode can be low because its atoms are heavy, so these shares needn't show which atom is held most loosely.", "A separate calculation of its harmonic spectrum, by frozen waves, found no imaginary mode at its own wavevectors.", "The remaining notes are on the crystal's structure and ground state.", "Without a U, the gap in r²SCAN of a compound with moments on an open d shell can be several times too narrow."]}, "run_times": {"this_property": ["Drawing of randomly displaced supercells: 2 s on 4 vCPUs (Intel Xeon).", "r²SCAN single point, 50 runs (spin-polarised): from 33 s (84 atoms, 6 k-points) to 1.9 min (140 atoms, 2×2×2 k-mesh) on 16 vCPUs (AMD EPYC), summing to 51 min.", "PBEsol+U single point (28 atoms, 25 k-points, spin-polarised): 14 s on 4 vCPUs (AMD EPYC).", "PBEsol+U single point (28 atoms, 108 k-points, spin-polarised): 11 s on 16 vCPUs (AMD EPYC).", "PBEsol+U relaxation (28 atoms, 25 k-points, spin-polarised, 5 steps): 11 s on 16 vCPUs (AMD EPYC).", "PBEsol+U single point with band energies, 2 runs (28 atoms, 108 k-points, spin-polarised): 17 s (bands at 19 k-points) and 22 s (bands at 27 k-points) on 16 vCPUs (AMD EPYC).", "PBEsol+U DFPT permittivity and Born charges with their ground state (28 atoms, 32 k-points, further k-points of its own for the field's response, spin-polarised): 96 s on 16 vCPUs (AMD EPYC).", "phono3py and FourPhonon, phonon Boltzmann transport with three-phonon scattering and randomly sampled four-phonon processes, after a fit of force constants to given forces (14 atoms, 729 three-phonon q-points): 8.2 min on 16 vCPUs (AMD EPYC).", "Together these used 16 vCPU-hours."]}}